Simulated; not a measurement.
{"formula": "Sr2NiH5", "space_group": "I4mm", "property": "band gap", "method": {"name": "HSE06, without phonons or spin–orbit coupling", "program": "dft", "known_error": "In our tests on 44 magnetic insulators of 3d metals, HSE06 missed the measured gap, mostly an edge of absorption, by 0.7 eV on average, and was usually too wide."}, "notes": ["Whether the gap is direct is judged in the zone of the magnetic cell, which is twice as large as the crystal's primitive cell and folds its bands.", "HSE06 can open a false gap in a magnetic chalcogenide, pnictide or intermetallic compound of V, Cr, Fe, Co or Ni that is really a metal, or make a real gap far too wide: in one of our tests three times the measured one.", "The remaining notes are on the crystal's structure and ground state.", "r²SCAN can choose the wrong magnetic order, or give one to a crystal that really has none."], "caution": "The crystal's structure or ground state is in some doubt; see the notes after the results.", "structure": {"cell": {"a": 5.283, "c": 7.389}, "sites": [["Sr", "4b", 0, 0.5, 0], ["Ni", "2a", 0, 0, 0.2359], ["H", "2a", 0, 0, 0.0153], ["H", "8c", 0.2172, 0.2172, 0.2591]], "relaxed_in": "r²SCAN", "starting_structure": "a calculated one, made by putting other elements into a structure from the Materials Project or the Crystallography Open Database and relaxing it with the learned potential PET-OMat"}, "values": {"band_gap_eV": 0.94, "gap_type": "direct", "least_direct_gap_eV": 0.94, "sizes_of_the_largest_moments_within_atomic_spheres_μB": {"Ni": 0.81}}, "ground_state": {"method": "r²SCAN", "program": "dft", "energy_above_hull_meV_per_atom": 18, "band_gap_eV": 0.29, "magnetic_order": "antiferromagnetic"}, "notes_on_the_results": {"notes": ["The remaining notes are on the crystal's structure and ground state.", "Calculated moments can open a gap as narrow as this crystal's in one that is really a metal, as r²SCAN's do in TaSe₂, though a real gap may also be wider."]}, "run_times": {"this_property": ["HSE06 single point with band energies, 2 runs (16 atoms, 32 k-points, spin-polarised): 29 s (bands at 4 k-points) and 31 s (bands at 2 k-points) on 16 vCPUs (AMD EPYC).", "PBEsol+U single point, 2 runs (16 atoms, 16 k-points, spin-polarised): 3 to 7 s each on 4 vCPUs.", "PBEsol+U search for the lowest filling of the orbitals (16 atoms, 16 k-points, spin-polarised, light settings): 7 s on 4 vCPUs (Intel Xeon 6975P-C).", "HSE06 single point with band energies (16 atoms, 32 k-points, bands at 2 k-points, spin-polarised): 91 s on 16 vCPUs (AMD EPYC).", "Together these used 41 vCPU-minutes."]}}